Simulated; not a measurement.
{"formula": "NiNb4S8", "space_group": "P6_3/mmc", "property": "orbital make-up of the electronic states", "method": {"name": "r²SCAN, with Löwdin's projections of the states", "program": "our DFT code", "known_error": "In our tests on 61 crystals, our DFT code and VASP agreed within 0.05 eV on a centre and 1 point on a share nine times in ten, but another choice of orbitals often changes a share by 10 to 60% of itself, and typically moves a centre by 0.1 eV, or by 0.3 for an early metal's d and 0.7 for a metal's p."}, "notes": ["Our DFT code projects the states on free atoms' orbitals, made orthogonal by Löwdin's method, and our own script averages over energy, so counts and shares are approximate.", "A shell's centre is the mean energy of the middle 80% of its filled states, over all its element's atoms, and its marks are the means around their 10% and 90% points. Its count includes its share of the bonds, so a formally empty shell has one too.", "Energies are from the Fermi level, and states are counted down to −12 eV, or −17 for Nb 4d and S 3p. A shell may have gaps between its marks, so its centre is a mean and needn't be a level. Weight in a distant band can pull a mark far out, and the centre too.", "Densities of states are of both spins, and are converged to about 5%, except beside narrow peaks and in dips. Those at the Fermi level are averaged over about 0.1 eV, so beside a steep edge they take in its tail.", "The rest of the states lies in shells that aren't named, such as most elements' outer s, or in no orbital, as between the atoms. Most metals' empty p shells aren't projected on, so their neighbours' counts and shares take in part of that weight.", "The remaining notes are on the crystal's structure and ground state.", "Without a U, r²SCAN can turn an insulating sulfide or selenide with moments into a metal, as r²SCAN did GaV₄S₈ in our tests, though most such metals had no gap in HSE06 either.", "r²SCAN can give a metal moments that are too large, or that the real one lacks, and can choose the wrong order."], "structure": {"cell": {"a": 6.692, "c": 11.988}, "sites": [["Ni", "2a", 0, 0, 0], ["Nb", "2b", 0, 0, 0.25], ["Nb", "6h", 0.493, 0.986, 0.25], ["S", "4f", "1/3", "2/3", 0.1166], ["S", "12k", 0.1667, 0.3334, 0.6209]], "relaxed_in": "r²SCAN", "starting_structure": "a calculated one from the Materials Project"}, "values": {"filled_shells": {"Ni 3d": {"electrons_per_atom": 8.5, "centre_eV": -2.88, "lower_mark_eV": -5.1, "upper_mark_eV": -1.4}, "Nb 4d": {"electrons_per_atom": 4.1, "centre_eV": null, "lower_mark_eV": null, "upper_mark_eV": -0.4}, "S 3p": {"electrons_per_atom": 4.4, "centre_eV": -3.66, "lower_mark_eV": -5.7, "upper_mark_eV": -1.6}}, "states_at_the_fermi_level_per_eV_per_atom": 0.31, "mean_states_per_eV_per_atom_in_ranges_from_the_fermi_level": {"−1.5 to 0 eV": 0.45, "−0.3 to 0 eV": 0.47, "0 to 0.3 eV": 0.25, "0 to 1.5 eV": 0.2}, "shares_at_the_fermi_level_percent": {"Nb 4d": 67, "S 3p": 21, "Ni 3d": 7, "the rest": 5}, "states_at_the_fermi_level_per_eV_per_atom_of_its_element": {"Ni 3d": 0.27, "Nb 4d": 0.68, "S 3p": 0.11}}, "ground_state": {"method": "r²SCAN", "program": "our DFT code", "energy_above_hull_meV_per_atom": 0, "magnetic_order": "ferromagnetic"}, "notes_on_the_results": {"notes": ["Part of Nb 4d lies far down, among the s bands, which pull its lower mark down to −9.2 eV, and can pull its centre too, which comes out at −3.12 eV, so neither is given as a value.", "Within 1.5 eV of the Fermi level the density of states, per eV and atom and averaged over about 0.1 eV, is highest (0.83) at −0.45 eV. It stays above half of that from −0.68 to −0.12 eV. Unaveraged, it is under 0.002, as in a gap or a very light band, from about +1.27 to +1.67 eV."]}, "run_times": {"this_property": ["Our DFT code, r²SCAN single point with density of states (26 atoms, 108 k-points, 864-point k-mesh for the density of states, spin-polarised): 83 s on 16 vCPUs (AMD EPYC)."]}}